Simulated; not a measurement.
{"formula": "YAsO4", "space_group": "P2_1/c", "property": "Bader charges", "method": {"name": "r²SCAN, with Bader's analysis of the density", "program": "our DFT code", "known_error": "In our tests on over 100 crystals, our DFT code's and VASP's mean charges of an element differed by 0.01 e in the median, and by about 0.3 e at most, in perchlorates, where our DFT code's match a calculation with all the electrons."}, "notes": ["A Bader charge is not an oxidation state: in a salt it's usually smaller, and in an alloy it also counts how the atoms share the space.", "Our own script averages the atoms' charges, and gives any maximum of the density on a bond between two like atoms of a non-metal or metalloid to those atoms.", "The remaining notes are on the crystal's structure and ground state.", "The gap in r²SCAN is typically 20 to 30% too narrow, by our tests."], "caution": "The crystal's structure or ground state is in some doubt; see the notes after the results.", "values": {"mean_charges_e": {"Y": 2.35, "As": 2.83, "O": -1.29}, "mean_basin_volumes_Å3": {"Y": 12.4, "As": 7.4, "O": 13.6}}, "structure": {"cell": {"a": 6.625, "b": 6.94, "c": 8.077, "beta": 126.98}, "sites": [["Y", "4e", 0.1926, 0.1451, 0.2779], ["As", "4e", 0.3113, 0.6592, 0.199], ["O", "4e", 0.1138, 0.6501, 0.6017], ["O", "4e", 0.1611, 0.0067, 0.7416], ["O", "4e", 0.3561, 0.602, 0.0197], ["O", "4e", 0.3848, 0.2107, 0.1072]], "relaxed_in": "r²SCAN", "starting_structure": "a guess, made by putting other elements into another crystal's structure, and relaxing or resizing it with learned potentials"}, "ground_state": {"method": "r²SCAN", "program": "our DFT code", "energy_above_hull_meV_per_atom": 54, "magnetic_order": "none"}, "notes_on_the_results": {"notes": ["The remaining notes are on the crystal's structure and ground state.", "The crystal lies 54 meV per atom above another structure of this formula, one from the Materials Project in space group I4_1/amd."]}, "run_times": {"this_property": ["Our DFT code, r²SCAN single point with Bader charges (24 atoms, 144 k-points): 14 s on 16 vCPUs (AMD EPYC)."]}}